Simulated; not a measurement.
{"formula": "V3Fe", "space_group": "Pm-3n", "property": "plasma frequency and Fermi velocity", "method": {"name": "r²SCAN", "program": "The DFT code and BoltzTraP2 26.3.1", "known_error": "In our tests on 28 metals, its plasma frequencies missed the measured ones by 13% in the median and were mostly too high, most of all in the magnets Fe and FeSn, at 1.7 and 2.6 times the measured."}, "notes": ["BoltzTraP2 interpolated the bands from 104 irreducible k-points. The sums over the Fermi surface are at 300 K, without spin–orbit coupling. The plasma frequency is Drude's, unscreened. All electrons are taken to have one mean free path λ, which isn't calculated. Correlations that make electrons heavier are left out.", "These are the figures of the magnetic order that is given, and can change much with that order.", "The remaining notes are on the crystal's structure and ground state.", "A real form can lie above another if it is made at high pressure or temperature. DFT can also misrank two forms, as r²SCAN puts rutile above anatase, and hcp Co above bcc.", "r²SCAN puts the magnetic metals Cr, Fe and Co too low in energy beside many of their compounds, so one that has been made can seem unstable, most of all where that element is among its competing phases.", "r²SCAN can give a metal moments that are too large, or that the real one lacks, and can choose the wrong order."], "structure": {"cell": {"a": 4.64}, "sites": [["V", "6c", 0.25, 0, 0.5], ["Fe", "2a", 0, 0, 0]], "relaxed_in": "r²SCAN", "starting_structure": "a calculated one from the Materials Project"}, "values": {"plasma_frequency_eV": 2.6, "rms_fermi_velocity_1e5_m_per_s": 1.84, "resistivity_times_mean_free_path_1e-16_ohm_m2": 14.5}, "ground_state": {"method": "r²SCAN", "program": "dft", "energy_above_hull_meV_per_atom": 13, "magnetic_order": "antiferromagnetic"}, "notes_on_the_results": {"notes": ["The remaining notes are on the crystal's structure and ground state.", "The crystal lies 13 meV per atom above another structure of this formula, one built by analogy with a form of Mn₃Fe, in space group P4/mmm."]}, "run_times": {"this_property": ["r²SCAN single point with band energies, 5 runs (16 atoms, 432 k-points, spin-polarised): from 18 s (bands at 20 k-points) to 93 s (bands at 320 k-points) on 16 vCPUs (AMD EPYC), summing to 4.1 min.", "BoltzTraP2, band interpolation and Boltzmann transport, 3 runs (16 atoms): from 7 s (16 bands, 104 irreducible k-points) to 9 s (18 bands, 45 irreducible k-points) on 4 vCPUs (AMD EPYC), summing to 25 s.", "Together these used 67 vCPU-minutes."]}}